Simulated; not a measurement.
{"formula": "La2MnPt4Sn3", "space_group": "P-4m2", "property": "plasma frequency and Fermi velocity", "method": {"name": "r²SCAN", "program": "The DFT code and BoltzTraP2 26.3.1", "known_error": "In our tests on 28 metals, its plasma frequencies missed the measured ones by 13% in the median and were mostly too high, most of all in the magnets Fe and FeSn, at 1.7 and 2.6 times the measured."}, "notes": ["BoltzTraP2 interpolated the bands from 324 irreducible k-points. The sums over the Fermi surface are at 300 K, without spin–orbit coupling. The plasma frequency is Drude's, unscreened. All electrons are taken to have one mean free path λ, which isn't calculated. Correlations that make electrons heavier are left out.", "These are the figures of the magnetic order that is given, and can change much with that order.", "The remaining notes are on the crystal's structure and ground state.", "r²SCAN can give a metal moments that are too large, or that the real one lacks, and can choose the wrong order."], "structure": {"cell": {"a": 4.569, "c": 10.628}, "sites": [["La", "2g", 0, 0.5, 0.2532], ["Mn", "1a", 0, 0, 0], ["Pt", "1c", 0.5, 0.5, 0.5], ["Pt", "1d", 0, 0, 0.5], ["Pt", "2g", 0, 0.5, 0.8749], ["Sn", "1b", 0.5, 0.5, 0], ["Sn", "2g", 0, 0.5, 0.6298]], "relaxed_in": "r²SCAN", "starting_structure": "a calculated one from the Alexandria database"}, "values": {"plasma_frequency_eV": 2.84, "rms_fermi_velocity_1e5_m_per_s": 3.92, "resistivity_times_mean_free_path_1e-16_ohm_m2": 26.2, "lowest_plasma_frequency_eV": 1.62, "highest_plasma_frequency_eV": 3.28, "resistivity_times_mean_free_path_along_best_axis_1e-16_ohm_m2": 20.5, "resistivity_times_mean_free_path_along_worst_axis_1e-16_ohm_m2": 59.4}, "ground_state": {"method": "r²SCAN", "program": "dft", "energy_above_hull_meV_per_atom": 59, "magnetic_order": "antiferromagnetic"}, "notes_on_the_results": {"notes": ["The plasma frequency is 3.28 eV in the ab plane and 1.62 along c, with a root mean square of 2.84. On their own k-mesh, these sums have 0.44 states per eV and atom at the Fermi level.", "The resistivity times λ is 20.5 × 10⁻¹⁶ Ω m² in the ab plane and 59.4 along c, with a harmonic mean of 26.2."]}, "run_times": {"this_property": ["r²SCAN single point with band energies, 7 runs (20 atoms, 192 k-points, spin-polarised): from 91 s (bands at 24 k-points) to 14 min (bands at 320 k-points) on 16 vCPUs, summing to 46 min.", "BoltzTraP2, band interpolation and Boltzmann transport, 4 runs (20 atoms): from 3 s (20 bands, 24 irreducible k-points) to 7 s (24 bands, 128 irreducible k-points) on 4 vCPUs (AMD EPYC), summing to 20 s.", "Together these used 12 vCPU-hours."]}}